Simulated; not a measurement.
{"formula": "BaRhIrZn", "space_group": "R3m", "property": "plasma frequency and Fermi velocity", "method": {"name": "r²SCAN", "program": "The DFT code and BoltzTraP2 26.3.1", "known_error": "In our tests on 28 metals, its plasma frequencies missed the measured ones by 13% in the median and were mostly too high, most of all in the magnets Fe and FeSn, at 1.7 and 2.6 times the measured."}, "notes": ["BoltzTraP2 interpolated the bands from 264 irreducible k-points. The sums over the Fermi surface are at 300 K, without spin–orbit coupling. The plasma frequency is Drude's, unscreened. All electrons are taken to have one mean free path λ, which isn't calculated. Correlations that make electrons heavier are left out.", "These are the figures of the magnetic order that is given, and can change much with that order.", "The remaining notes are on the crystal's structure and ground state.", "The magnetic orders were compared without spin–orbit coupling, which is strong on Rh, and can change which is lowest."], "caution": "The crystal's structure or ground state is in some doubt; see the notes after the results.", "structure": {"cell": {"a": 4.403, "c": 16.685}, "sites": [["Ba", "3a", 0, 0, 0], ["Rh", "3a", 0, 0, 0.1843], ["Ir", "3a", 0, 0, 0.5086], ["Zn", "3a", 0, 0, 0.8153]], "relaxed_in": "r²SCAN", "starting_structure": "a calculated one from the Alexandria database"}, "values": {"plasma_frequency_eV": 3.56, "rms_fermi_velocity_1e5_m_per_s": 3.85, "resistivity_times_mean_free_path_1e-16_ohm_m2": 20.0, "lowest_plasma_frequency_eV": 1.84, "highest_plasma_frequency_eV": 4.16, "resistivity_times_mean_free_path_along_best_axis_1e-16_ohm_m2": 14.3, "resistivity_times_mean_free_path_along_worst_axis_1e-16_ohm_m2": 93.6, "spin_polarisation_of_current_percent": 21}, "ground_state": {"method": "r²SCAN", "program": "dft", "energy_above_hull_meV_per_atom": 86, "magnetic_order": "ferromagnetic", "kind_of_order_is_decided_in_this_method": false}, "notes_on_the_results": {"notes": ["The plasma frequency is 4.16 eV in the ab plane and 1.84 along c, with a root mean square of 3.56.", "The resistivity times λ is 14.3 × 10⁻¹⁶ Ω m² in the ab plane and 93.6 along c, with a harmonic mean of 20.0.", "The mean plasma frequency is 2.76 eV for the majority spin and 2.24 eV for the minority spin, which add in squares. In these sums the two spins have 0.10 and 0.66 states per eV and atom, with root-mean-square velocities of 8.08 and 2.61 × 10⁵ m/s. With one relaxation time, the current's spin polarisation is 21%, in favour of the majority spin.", "The remaining notes are on the crystal's structure and ground state.", "The magnetic order is undecided, since the lowest states are too close to rank with confidence. DFT often gives a metal weak moments that the real one lacks, so this one's may not be real."]}, "run_times": {"this_property": ["r²SCAN single point with band energies, 3 runs (4 atoms, 2,704 k-points, spin-polarised): from 27 s (bands at 98 k-points) to 1.9 min (bands at 264 k-points) on 16 vCPUs, summing to 2.8 min.", "BoltzTraP2, band interpolation and Boltzmann transport, 2 runs (4 atoms): 9 s (5 bands, 98 irreducible k-points) and 10 s (6 bands, 264 irreducible k-points) on 4 vCPUs (Intel Xeon).", "Together these used 46 vCPU-minutes."]}}